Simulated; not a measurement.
{"formula": "Y5Mg4Ag", "space_group": "P4/mmm", "property": "orbital make-up of the electronic states", "method": {"name": "r²SCAN, with Löwdin's projections of the states", "program": "our DFT code", "known_error": "In our tests on 61 crystals, our DFT code and VASP agreed within 0.05 eV on a centre and 1 point on a share nine times in ten, but another choice of orbitals often changes a share by 10 to 60% of itself, and typically moves a centre by 0.1 eV, or by 0.3 for an early metal's d and 0.7 for a metal's p."}, "notes": ["Our DFT code projects the states on free atoms' orbitals, made orthogonal by Löwdin's method, and our own script averages over energy, so counts and shares are approximate.", "A shell's centre is the mean energy of the middle 80% of its filled states, over all its element's atoms, and its marks are the means around their 10% and 90% points. Its count includes its share of the bonds, so a formally empty shell has one too.", "Energies are from the Fermi level, and states are counted down to −12 eV, or −17 for Y 4d. A shell may have gaps between its marks, so its centre is a mean and needn't be a level. Weight in a distant band can pull a mark far out, and the centre too.", "Densities of states are of both spins, and are converged to about 5%, except beside narrow peaks and in dips. Those at the Fermi level are averaged over about 0.1 eV, so beside a steep edge they take in its tail.", "The rest of the states lies in shells that aren't named, such as most elements' outer s, or in no orbital, as between the atoms. Most metals' empty p shells aren't projected on, so their neighbours' counts and shares take in part of that weight.", "The d shell of Y is wide enough to take in part of the neighbours' states, so its weight in the filled states and at the Fermi level can be too high."], "caution": "The crystal's structure or ground state is in some doubt; see the notes after the results.", "structure": {"cell": {"a": 3.751, "c": 19.082}, "sites": [["Y", "1a", 0, 0, 0], ["Y", "2g", 0, 0, 0.205], ["Y", "2g", 0, 0, 0.4089], ["Mg", "2h", 0.5, 0.5, 0.1025], ["Mg", "2h", 0.5, 0.5, 0.3048], ["Ag", "1d", 0.5, 0.5, 0.5]], "relaxed_in": "r²SCAN", "starting_structure": "a calculated one from the Alexandria database"}, "values": {"filled_shells": {"Y 4d": {"electrons_per_atom": 2.4, "centre_eV": -1.18, "lower_mark_eV": -3.1, "upper_mark_eV": -0.2}, "Ag 4d": {"electrons_per_atom": 9.7, "centre_eV": -5.14, "lower_mark_eV": -5.4, "upper_mark_eV": -4.8}}, "states_at_the_fermi_level_per_eV_per_atom": 0.87, "mean_states_per_eV_per_atom_in_ranges_from_the_fermi_level": {"−1.5 to 0 eV": 0.79, "−0.3 to 0 eV": 1.02, "0 to 0.3 eV": 0.81, "0 to 1.5 eV": 0.8}, "shares_at_the_fermi_level_percent": {"Y 4d": 70, "Ag 4d": 1, "the rest": 30}, "states_at_the_fermi_level_per_eV_per_atom_of_its_element": {"Y 4d": 1.21, "Ag 4d": 0.055}}, "ground_state": {"method": "r²SCAN", "program": "our DFT code", "energy_above_hull_meV_per_atom": 4, "magnetic_order": "ferrimagnetic", "kind_of_order_is_decided_in_this_method": false}, "notes_on_the_results": {"notes": ["Within 1.5 eV of the Fermi level the density of states, per eV and atom and averaged over about 0.1 eV, is highest (1.09) at +0.35 eV. It stays above half of that from −1.28 to +0.68 eV. Within 1.5 eV of the Fermi level it is lowest (0.39) at the lower end of that range.", "The remaining notes are on the crystal's structure and ground state.", "The magnetic order is undecided, since the lowest states are too close to rank with confidence. DFT often gives a metal weak moments that the real one lacks, so this one's may not be real."]}, "run_times": {"this_property": ["Our DFT code, r²SCAN single point with density of states (10 atoms, 300 k-points, 1,296-point k-mesh for the density of states, spin-polarised): 50 s on 16 vCPUs (AMD EPYC)."]}}